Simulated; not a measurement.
{"material": "amorphous Hf₀.₈Mg₀.₂O₁.₁N₀.₄₇ on GaN", "family": "amorphous insulators on GaN and silicon carbide", "design": {"channel": "GaN", "host": "Hf", "guest": "Mg", "share": 0.2, "nitrogen": 0.3}, "what": "one periodic stack of amorphous Hf₀.₈Mg₀.₂O₁.₁N₀.₄₇ and GaN(0001), with two interfaces", "formula": "Ga120Hf36Mg9H18N144O54", "method": "Quenched from the melt with the learned potential PET-MAD, and partly relaxed in r²SCAN with the channel's inner planes held. The barriers use this stack's line-up, HSE06 edges for the channel, and dielectric-dependent PBE0 edges for the vibrating glass. The channel is two mirrored halves, whose backs are capped with hydrogen and face each other across a gap.", "check_against_measurements": {"summary": "Barriers for holes were compared with 18 photoemission values from three groups, mostly of simple oxides on GaN. A change of insulator within one group's values was 0.63 eV off, against 1.03 eV for predicting no change, but among the metal oxides alone it was hardly better than predicting no change. Barriers for electrons failed the same check (1.6 eV off, no better than no change), and oxynitrides, the interface's own dipole and the other properties are unchecked.", "properties": {"barrier for holes": {"bar": "missed, with an error in a change of 0.63 eV, where 0.5 was allowed and predicting no change gives 1.03", "least_change_taken_as_resolved": "0.65 eV"}}, "failed": {"barrier for electrons": "an error in a change of 1.63 eV, against a bar of 0.50 and 1.60 for predicting no change"}}, "known_limit": "Against 12 measured cases on GaN and SiC, ten of this method's conduction edges were within about 0.8 eV, as often high as low. MgO's was about 3 eV too low, and that of an oxide of Al and Ti 1.5 eV too high. So a change in the barrier for electrons between insulators was no better than predicting none.", "caveats": ["By our own rule, a cell is partly crystallised if its cations' strongest Bragg peak is over half a perfect crystal's. Glassy ones have 0.15 to 0.4 of it, and some lie between.", "The hybrid's gaps of these glasses can miss those of real films by about 2 eV either way. Silica's is 9.9 eV against a measured 8.9 (Afanas'ev and Stesmans, 2000), and MgO's barriers on GaN are 2.3 eV for holes and 0.1 for electrons, against a measured 1.2 and 2.8 (Supardan and colleagues, 2019)."], "against_photoemission": "This very pair wasn't compared. In the check's HfO₂ on GaN, the barrier for holes is 0.31 eV above the median of 2 series of measurements (whose values span 1.3 eV). Nitrogen moves the valence edge, and this design may miss by another amount.", "quench_ps": 13.8, "partly_crystallised": false, "strongest_bragg_peak_of_the_cations": 0.34, "barriers_ev": {"electrons": 1.276, "holes": 0.054}, "r2scan_gap_at_one_k_point_ev": 1.497, "largest_force_left_ev_angstrom": 0.065, "structure_from_learned_potential": {"lattice_angstrom": [[9.567, 5.524, 0.0], [-9.567, 5.524, 0.0], [0.0, 0.0, 46.794]], "sites_fractional": [["Ga", 0.9929, 0.4962, 0.5986], ["Ga", 0.1645, 0.8286, 0.6005], ["Ga", 0.9959, 0.9971, 0.5919], ["Ga", 0.1597, 0.3307, 0.5989], ["Ga", 0.3276, 0.6632, 0.6], ["Ga", 0.3327, 0.164, 0.5997], ["Ga", 0.4947, 0.4978, 0.6009], ["Ga", 0.6591, 0.8286, 0.5991], ["Ga", 0.4943, 0.9973, 0.6034], ["Ga", 0.6625, 0.3315, 0.5997], ["Ga", 0.8259, 0.6628, 0.6001], ["Ga", 0.8254, 0.1667, 0.5963], ["N", 0.1606, 0.6616, 0.5856], ["N", 0.3294, 0.9966, 0.5863], ["N", 0.1643, 0.1647, 0.5862], ["N", 0.3282, 0.496, 0.5858], ["N", 0.4946, 0.8311, 0.5866], ["N", 0.496, 0.3325, 0.5858], ["N", 0.662, 0.6649, 0.586], ["N", 0.8278, 0.9969, 0.5856], ["N", 0.6569, 0.1636, 0.5854], ["N", 0.8285, 0.4994, 0.5857], ["N", 0.9952, 0.8289, 0.5866], ["N", 0.9952, 0.3313, 0.5848], ["Ga", 0.1665, 0.6659, 0.5442], ["Ga", 0.3338, 0.9996, 0.5448], ["Ga", 0.169, 0.1687, 0.5433], ["Ga", 0.3339, 0.5005, 0.5443], ["Ga", 0.4986, 0.8336, 0.5447], ["Ga", 0.5, 0.3338, 0.5443], ["Ga", 0.6659, 0.6661, 0.5443], ["Ga", 0.8308, 0.9992, 0.5429], ["Ga", 0.6636, 0.1661, 0.544], ["Ga", 0.8325, 0.4996, 0.544], ["Ga", 0.0, 0.8305, 0.5436], ["Ga", 0.0002, 0.334, 0.5434], ["N", 0.0, 0.5, 0.5304], ["N", 0.1667, 0.8333, 0.5304], ["N", 0.0, 0.0, 0.5304], ["N", 0.1667, 0.3333, 0.5304], ["N", 0.3333, 0.6667, 0.5304], ["N", 0.3333, 0.1667, 0.5304], ["N", 0.5, 0.5, 0.5304], ["N", 0.6667, 0.8333, 0.5304], ["N", 0.5, 0.0, 0.5304], ["N", 0.6667, 0.3333, 0.5304], ["N", 0.8333, 0.6667, 0.5304], ["N", 0.8333, 0.1667, 0.5304], ["Ga", 0.0, 0.5, 0.4886], ["Ga", 0.1667, 0.8333, 0.4886], ["Ga", 0.0, 0.0, 0.4886], ["Ga", 0.1667, 0.3333, 0.4886], ["Ga", 0.3333, 0.6667, 0.4886], ["Ga", 0.3333, 0.1667, 0.4886], ["Ga", 0.5, 0.5, 0.4886], ["Ga", 0.6667, 0.8333, 0.4886], ["Ga", 0.5, 0.0, 0.4886], ["Ga", 0.6667, 0.3333, 0.4886], ["Ga", 0.8333, 0.6667, 0.4886], ["Ga", 0.8333, 0.1667, 0.4886], ["N", 0.1667, 0.6667, 0.4749], ["N", 0.3333, 1.0, 0.4749], ["N", 0.1667, 0.1667, 0.4749], ["N", 0.3333, 0.5, 0.4749], ["N", 0.5, 0.8333, 0.4749], ["N", 0.5, 0.3333, 0.4749], ["N", 0.6667, 0.6667, 0.4749], ["N", 0.8333, 1.0, 0.4749], ["N", 0.6667, 0.1667, 0.4749], ["N", 0.8333, 0.5, 0.4749], ["N", 0.0, 0.8333, 0.4749], ["N", 1.0, 0.3333, 0.4749], ["Ga", 0.1667, 0.6667, 0.4331], ["Ga", 0.3333, 1.0, 0.4331], ["Ga", 0.1667, 0.1667, 0.4331], ["Ga", 0.3333, 0.5, 0.4331], ["Ga", 0.5, 0.8333, 0.4331], ["Ga", 0.5, 0.3333, 0.4331], ["Ga", 0.6667, 0.6667, 0.4331], ["Ga", 0.8333, 1.0, 0.4331], ["Ga", 0.6667, 0.1667, 0.4331], ["Ga", 0.8333, 0.5, 0.4331], ["Ga", 0.0, 0.8333, 0.4331], ["Ga", 1.0, 0.3333, 0.4331], ["N", 0.0, 0.5, 0.4194], ["N", 0.1667, 0.8333, 0.4194], ["N", 0.0, 0.0, 0.4194], ["N", 0.1667, 0.3333, 0.4194], ["N", 0.3333, 0.6667, 0.4194], ["N", 0.3333, 0.1667, 0.4194], ["N", 0.5, 0.5, 0.4194], ["N", 0.6667, 0.8333, 0.4194], ["N", 0.5, 0.0, 0.4194], ["N", 0.6667, 0.3333, 0.4194], ["N", 0.8333, 0.6667, 0.4194], ["N", 0.8333, 0.1667, 0.4194], ["Ga", 0.0, 0.5, 0.3776], ["Ga", 0.1667, 0.8333, 0.3776], ["Ga", 0.0, 0.0, 0.3776], ["Ga", 0.1667, 0.3333, 0.3776], ["Ga", 0.3333, 0.6667, 0.3776], ["Ga", 0.3333, 0.1667, 0.3776], ["Ga", 0.5, 0.5, 0.3776], ["Ga", 0.6667, 0.8333, 0.3776], ["Ga", 0.5, 0.0, 0.3776], ["Ga", 0.6667, 0.3333, 0.3776], ["Ga", 0.8333, 0.6667, 0.3776], ["Ga", 0.8333, 0.1667, 0.3776], ["N", 0.1667, 0.6667, 0.3639], ["N", 0.3333, 1.0, 0.3639], ["N", 0.1667, 0.1667, 0.3639], ["N", 0.3333, 0.5, 0.3639], ["N", 0.5, 0.8333, 0.3639], ["N", 0.5, 0.3333, 0.3639], ["N", 0.6667, 0.6667, 0.3639], ["N", 0.8333, 1.0, 0.3639], ["N", 0.6667, 0.1667, 0.3639], ["N", 0.8333, 0.5, 0.3639], ["N", 0.0, 0.8333, 0.3639], ["N", 1.0, 0.3333, 0.3639], ["H", 0.3333, 1.0, 0.3421], ["H", 0.1667, 0.1667, 0.3421], ["H", 0.3333, 0.5, 0.3421], ["H", 0.5, 0.8333, 0.3421], ["H", 0.6667, 0.6667, 0.3421], ["H", 0.6667, 0.1667, 0.3421], ["H", 0.8333, 0.5, 0.3421], ["H", 0.0, 0.8333, 0.3421], ["H", 1.0, 0.3333, 0.3421], ["Ga", 0.0015, 0.5049, 1.0], ["Ga", 0.1696, 0.8379, 0.9998], ["Ga", 0.9997, 0.0026, 0.0081], ["Ga", 0.1654, 0.3379, 0.0008], ["Ga", 0.3364, 0.6728, 0.9995], ["Ga", 0.3355, 0.173, 0.0008], ["Ga", 0.5037, 0.5042, 0.0012], ["Ga", 0.6644, 0.8362, 0.9997], ["Ga", 0.503, 0.0039, 0.9982], ["Ga", 0.6669, 0.3339, 0.9977], ["Ga", 0.8345, 0.6671, 0.0012], ["Ga", 0.8316, 0.1704, 0.9984], ["N", 0.1688, 0.6709, 0.0142], ["N", 0.3364, 0.0051, 0.0136], ["N", 0.1666, 0.1715, 0.0141], ["N", 0.3342, 0.5028, 0.0136], ["N", 0.5002, 0.838, 0.0141], ["N", 0.5036, 0.3377, 0.0135], ["N", 0.6695, 0.6714, 0.0142], ["N", 0.8329, 0.0047, 0.0133], ["N", 0.6676, 0.1692, 0.0131], ["N", 0.832, 0.4999, 0.0137], ["N", 0.0008, 0.8354, 0.0142], ["N", 0.998, 0.3343, 0.0136], ["Ga", 0.1673, 0.6669, 0.0555], ["Ga", 0.3343, 0.0, 0.0552], ["Ga", 0.1688, 0.1692, 0.0566], ["Ga", 0.3339, 0.5012, 0.0555], ["Ga", 0.4995, 0.8342, 0.0554], ["Ga", 0.5015, 0.334, 0.0553], ["Ga", 0.667, 0.6674, 0.0557], ["Ga", 0.8309, 0.0008, 0.0561], ["Ga", 0.6663, 0.1669, 0.0548], ["Ga", 0.8326, 0.4987, 0.0553], ["Ga", 0.0003, 0.8314, 0.0565], ["Ga", 0.9993, 0.3335, 0.0553], ["N", 0.0, 0.5, 0.0692], ["N", 0.1667, 0.8333, 0.0692], ["N", 0.0, 0.0, 0.0692], ["N", 0.1667, 0.3333, 0.0692], ["N", 0.3333, 0.6667, 0.0692], ["N", 0.3333, 0.1667, 0.0692], ["N", 0.5, 0.5, 0.0692], ["N", 0.6667, 0.8333, 0.0692], ["N", 0.5, 0.0, 0.0692], ["N", 0.6667, 0.3333, 0.0692], ["N", 0.8333, 0.6667, 0.0692], ["N", 0.8333, 0.1667, 0.0692], ["Ga", 0.0, 0.5, 0.111], ["Ga", 0.1667, 0.8333, 0.111], ["Ga", 0.0, 0.0, 0.111], ["Ga", 0.1667, 0.3333, 0.111], ["Ga", 0.3333, 0.6667, 0.111], ["Ga", 0.3333, 0.1667, 0.111], ["Ga", 0.5, 0.5, 0.111], ["Ga", 0.6667, 0.8333, 0.111], ["Ga", 0.5, 0.0, 0.111], ["Ga", 0.6667, 0.3333, 0.111], ["Ga", 0.8333, 0.6667, 0.111], ["Ga", 0.8333, 0.1667, 0.111], ["N", 0.1667, 0.6667, 0.1247], ["N", 0.3333, 1.0, 0.1247], ["N", 0.1667, 0.1667, 0.1247], ["N", 0.3333, 0.5, 0.1247], ["N", 0.5, 0.8333, 0.1247], ["N", 0.5, 0.3333, 0.1247], ["N", 0.6667, 0.6667, 0.1247], ["N", 0.8333, 1.0, 0.1247], ["N", 0.6667, 0.1667, 0.1247], ["N", 0.8333, 0.5, 0.1247], ["N", 0.0, 0.8333, 0.1247], ["N", 1.0, 0.3333, 0.1247], ["Ga", 0.1667, 0.6667, 0.1665], ["Ga", 0.3333, 1.0, 0.1665], ["Ga", 0.1667, 0.1667, 0.1665], ["Ga", 0.3333, 0.5, 0.1665], ["Ga", 0.5, 0.8333, 0.1665], ["Ga", 0.5, 0.3333, 0.1665], ["Ga", 0.6667, 0.6667, 0.1665], ["Ga", 0.8333, 1.0, 0.1665], ["Ga", 0.6667, 0.1667, 0.1665], ["Ga", 0.8333, 0.5, 0.1665], ["Ga", 0.0, 0.8333, 0.1665], ["Ga", 1.0, 0.3333, 0.1665], ["N", 0.0, 0.5, 0.1802], ["N", 0.1667, 0.8333, 0.1802], ["N", 0.0, 0.0, 0.1802], ["N", 0.1667, 0.3333, 0.1802], ["N", 0.3333, 0.6667, 0.1802], ["N", 0.3333, 0.1667, 0.1802], ["N", 0.5, 0.5, 0.1802], ["N", 0.6667, 0.8333, 0.1802], ["N", 0.5, 0.0, 0.1802], ["N", 0.6667, 0.3333, 0.1802], ["N", 0.8333, 0.6667, 0.1802], ["N", 0.8333, 0.1667, 0.1802], ["Ga", 0.0, 0.5, 0.222], ["Ga", 0.1667, 0.8333, 0.222], ["Ga", 0.0, 0.0, 0.222], ["Ga", 0.1667, 0.3333, 0.222], ["Ga", 0.3333, 0.6667, 0.222], ["Ga", 0.3333, 0.1667, 0.222], ["Ga", 0.5, 0.5, 0.222], ["Ga", 0.6667, 0.8333, 0.222], ["Ga", 0.5, 0.0, 0.222], ["Ga", 0.6667, 0.3333, 0.222], ["Ga", 0.8333, 0.6667, 0.222], ["Ga", 0.8333, 0.1667, 0.222], ["N", 0.1667, 0.6667, 0.2357], ["N", 0.3333, 1.0, 0.2357], ["N", 0.1667, 0.1667, 0.2357], ["N", 0.3333, 0.5, 0.2357], ["N", 0.5, 0.8333, 0.2357], ["N", 0.5, 0.3333, 0.2357], ["N", 0.6667, 0.6667, 0.2357], ["N", 0.8333, 1.0, 0.2357], ["N", 0.6667, 0.1667, 0.2357], ["N", 0.8333, 0.5, 0.2357], ["N", 0.0, 0.8333, 0.2357], ["N", 1.0, 0.3333, 0.2357], ["H", 0.3333, 1.0, 0.2575], ["H", 0.1667, 0.1667, 0.2575], ["H", 0.3333, 0.5, 0.2575], ["H", 0.5, 0.8333, 0.2575], ["H", 0.6667, 0.6667, 0.2575], ["H", 0.6667, 0.1667, 0.2575], ["H", 0.8333, 0.5, 0.2575], ["H", 0.0, 0.8333, 0.2575], ["H", 1.0, 0.3333, 0.2575], ["N", 0.8301, 0.8211, 0.6945], ["O", 0.6301, 0.1769, 0.7546], ["O", 0.475, 0.9279, 0.8556], ["N", 0.2758, 0.841, 0.8], ["O", 0.1651, 0.3516, 0.9603], ["O", 0.332, 0.567, 0.8538], ["Hf", 0.6736, 0.6795, 0.6656], ["O", 0.5165, 0.6648, 0.9135], ["O", 0.7457, 0.9416, 0.8135], ["O", 0.1944, 0.9785, 0.9077], ["Hf", 0.8705, 0.0276, 0.9024], ["N", 0.6788, 0.0105, 0.9057], ["Hf", 0.962, 0.1066, 0.8207], ["O", 0.483, 0.8827, 0.7579], ["O", 0.001, 0.6634, 0.9141], ["Hf", 0.3, 0.7025, 0.7753], ["Hf", 0.6685, 0.0027, 0.6592], ["O", 0.8145, 0.1679, 0.6352], ["Hf", 0.3399, 0.5018, 0.9409], ["Hf", 0.3229, 0.964, 0.8798], ["Hf", 0.174, 0.682, 0.9396], ["O", 0.8825, 0.1198, 0.6829], ["O", 0.4788, 0.1235, 0.9056], ["O", 0.3742, 0.3942, 0.7979], ["Mg", 0.8196, 0.1873, 0.7634], ["N", 0.6548, 0.502, 0.6902], ["O", 0.1378, 0.3234, 0.6384], ["N", 0.3107, 0.0782, 0.7513], ["O", 0.6742, 0.6745, 0.801], ["Hf", 0.462, 0.7653, 0.7193], ["O", 0.0209, 0.2337, 0.9032], ["Mg", 0.8239, 0.5025, 0.9381], ["N", 0.4911, 0.5009, 0.6412], ["N", 0.1822, 0.7565, 0.8591], ["O", 0.4358, 0.1813, 0.803], ["N", 0.9124, 0.6991, 0.8519], ["Hf", 0.6937, 0.6969, 0.9401], ["O", 0.5874, 0.4219, 0.7476], ["Hf", 0.5209, 0.854, 0.9343], ["Hf", 0.8584, 0.9958, 0.7147], ["N", 0.1712, 0.8488, 0.9596], ["O", 0.8108, 0.6583, 0.6401], ["N", 0.5105, 0.0155, 0.9571], ["Hf", 0.8319, 0.5088, 0.6676], ["O", 0.6715, 0.8392, 0.6399], ["Hf", 0.2998, 0.4798, 0.6619], ["O", 0.9789, 0.6124, 0.8016], ["N", 0.3419, 0.6751, 0.9583], ["N", 0.0092, 0.3145, 0.7422], ["Hf", 0.0062, 0.4493, 0.8126], ["Hf", 0.5252, 0.5189, 0.8858], ["O", 0.1357, 0.2439, 0.8476], ["Hf", 0.4339, 0.0406, 0.775], ["Mg", 0.023, 0.8378, 0.9305], ["Hf", 0.1539, 0.3296, 0.77], ["O", 0.7798, 0.9869, 0.7545], ["O", 0.8377, 0.3526, 0.9129], ["Hf", 0.9918, 0.3483, 0.9377], ["N", 0.9168, 0.2458, 0.8028], ["Hf", 0.4966, 0.3329, 0.6611], ["O", 0.483, 0.2176, 0.6999], ["N", 0.0077, 0.5126, 0.9601], ["Hf", 0.0114, 0.8208, 0.7063], ["Hf", 0.275, 0.1504, 0.7142], ["O", 0.8688, 0.8635, 0.9205], ["Hf", 0.2944, 0.2147, 0.8265], ["Hf", 0.0967, 0.8151, 0.8243], ["Hf", 0.6354, 0.8209, 0.7787], ["Mg", 0.084, 0.9875, 0.7667], ["Hf", 0.4767, 0.5616, 0.8216], ["N", 0.0047, 0.6466, 0.6913], ["O", 0.6771, 0.538, 0.9099], ["O", 0.9741, 0.8926, 0.8085], ["Mg", 0.6671, 0.9708, 0.8593], ["O", 0.3444, 0.345, 0.6886], ["O", 0.5091, 0.5221, 0.9611], ["N", 0.186, 0.5082, 0.7932], ["N", 0.5298, 0.6693, 0.7452], ["Mg", 0.3163, 0.9856, 0.6564], ["O", 0.2014, 0.9761, 0.6908], ["Hf", 0.0264, 0.4849, 0.7198], ["O", 0.8347, 0.1818, 0.9577], ["O", 0.3114, 0.3411, 0.742], ["Mg", 0.8748, 0.621, 0.7683], ["O", 0.8567, 0.4698, 0.7449], ["O", 0.9894, 0.7963, 0.7487], ["O", 0.9704, 0.4817, 0.6388], ["O", 0.0283, 0.4524, 0.8558], ["O", 0.3001, 0.6353, 0.639], ["O", 0.2368, 0.0218, 0.8449], ["O", 0.3466, 0.1655, 0.6393], ["O", 0.6138, 0.672, 0.8561], ["Mg", 0.4224, 0.2938, 0.7703], ["O", 0.6665, 0.3559, 0.6393], ["Hf", 0.6768, 0.3278, 0.7241], ["O", 0.3351, 0.8352, 0.9118], ["Hf", 0.6611, 0.1783, 0.9292], ["N", 0.8634, 0.9802, 0.861], ["O", 0.8339, 0.6649, 0.9612], ["O", 0.4735, 0.6315, 0.6893], ["O", 0.1642, 0.5117, 0.9122], ["N", 0.4569, 0.726, 0.8049], ["Hf", 0.4929, 0.4935, 0.7212], ["Hf", 0.1681, 0.3926, 0.877], ["Hf", 0.3339, 0.0306, 0.9418], ["O", 0.4453, 0.3889, 0.8504], ["O", 0.0589, 0.0525, 0.7258], ["O", 0.2486, 0.6639, 0.7327], ["O", 0.325, 0.1769, 0.9619], ["N", 0.6587, 0.8369, 0.9601], ["N", 0.4995, 0.9942, 0.6437], ["Hf", 0.3446, 0.7497, 0.8384], ["O", 0.6732, 0.3273, 0.958], ["N", 0.1354, 0.468, 0.6851], ["Mg", 0.1422, 0.6489, 0.6583], ["O", 0.1685, 0.8175, 0.6388], ["Hf", 0.8064, 0.7941, 0.8374], ["Hf", 0.9945, 0.6074, 0.8745], ["Hf", 0.9646, 0.3092, 0.6642], ["N", 0.8305, 0.35, 0.6923], ["N", 0.131, 0.1567, 0.7937], ["O", 0.3274, 0.4006, 0.9022], ["O", 0.6263, 0.9297, 0.7004]]}, "structure_after_r2scan": {"lattice_angstrom": [[9.567, 5.524, 0.0], [-9.567, 5.524, 0.0], [0.0, 0.0, 46.794]], "sites_fractional": [["Ga", 0.9963, 0.4967, 0.599], ["Ga", 0.1681, 0.8288, 0.6005], ["Ga", 0.9988, 0.9979, 0.5927], ["Ga", 0.1635, 0.3317, 0.5991], ["Ga", 0.331, 0.6635, 0.6003], ["Ga", 0.3362, 0.1645, 0.5999], ["Ga", 0.4985, 0.4982, 0.6012], ["Ga", 0.6626, 0.8292, 0.5995], ["Ga", 0.499, 0.9982, 0.6036], ["Ga", 0.6663, 0.3325, 0.5999], ["Ga", 0.8291, 0.6631, 0.6003], ["Ga", 0.8294, 0.1676, 0.5966], ["N", 0.1639, 0.6617, 0.5856], ["N", 0.333, 0.9971, 0.5863], ["N", 0.1674, 0.1652, 0.5863], ["N", 0.3315, 0.4968, 0.5859], ["N", 0.498, 0.8314, 0.5867], ["N", 0.4995, 0.3327, 0.5858], ["N", 0.6656, 0.6659, 0.586], ["N", 0.8308, 0.9975, 0.5855], ["N", 0.6611, 0.1649, 0.5855], ["N", 0.832, 0.5001, 0.5857], ["N", 0.9985, 0.8298, 0.5866], ["N", 0.9986, 0.3322, 0.5849], ["Ga", 0.1668, 0.6659, 0.5444], ["Ga", 0.3344, 0.9997, 0.5449], ["Ga", 0.1692, 0.1686, 0.5436], ["Ga", 0.334, 0.5005, 0.5446], ["Ga", 0.499, 0.8335, 0.5449], ["Ga", 0.5004, 0.3339, 0.5445], ["Ga", 0.666, 0.666, 0.5445], ["Ga", 0.8312, 0.9993, 0.5432], ["Ga", 0.6639, 0.1661, 0.5443], ["Ga", 0.8329, 0.4996, 0.5443], ["Ga", 0.0001, 0.8306, 0.5439], ["Ga", 0.0005, 0.3342, 0.5436], ["N", 0.0, 0.5, 0.5304], ["N", 0.1667, 0.8333, 0.5304], ["N", 0.0, 0.0, 0.5304], ["N", 0.1667, 0.3333, 0.5304], ["N", 0.3333, 0.6667, 0.5304], ["N", 0.3333, 0.1667, 0.5304], ["N", 0.5, 0.5, 0.5304], ["N", 0.6667, 0.8333, 0.5304], ["N", 0.5, 0.0, 0.5304], ["N", 0.6667, 0.3333, 0.5304], ["N", 0.8333, 0.6667, 0.5304], ["N", 0.8333, 0.1667, 0.5304], ["Ga", 0.0, 0.5, 0.4886], ["Ga", 0.1667, 0.8333, 0.4886], ["Ga", 0.0, 0.0, 0.4886], ["Ga", 0.1667, 0.3333, 0.4886], ["Ga", 0.3333, 0.6667, 0.4886], ["Ga", 0.3333, 0.1667, 0.4886], ["Ga", 0.5, 0.5, 0.4886], ["Ga", 0.6667, 0.8333, 0.4886], ["Ga", 0.5, 0.0, 0.4886], ["Ga", 0.6667, 0.3333, 0.4886], ["Ga", 0.8333, 0.6667, 0.4886], ["Ga", 0.8333, 0.1667, 0.4886], ["N", 0.1667, 0.6667, 0.4749], ["N", 0.3333, 1.0, 0.4749], ["N", 0.1667, 0.1667, 0.4749], ["N", 0.3333, 0.5, 0.4749], ["N", 0.5, 0.8333, 0.4749], ["N", 0.5, 0.3333, 0.4749], ["N", 0.6667, 0.6667, 0.4749], ["N", 0.8333, 1.0, 0.4749], ["N", 0.6667, 0.1667, 0.4749], ["N", 0.8333, 0.5, 0.4749], ["N", 0.0, 0.8333, 0.4749], ["N", 1.0, 0.3333, 0.4749], ["Ga", 0.1667, 0.6667, 0.4331], ["Ga", 0.3333, 1.0, 0.4331], ["Ga", 0.1667, 0.1667, 0.4331], ["Ga", 0.3333, 0.5, 0.4331], ["Ga", 0.5, 0.8333, 0.4331], ["Ga", 0.5, 0.3333, 0.4331], ["Ga", 0.6667, 0.6667, 0.4331], ["Ga", 0.8333, 1.0, 0.4331], ["Ga", 0.6667, 0.1667, 0.4331], ["Ga", 0.8333, 0.5, 0.4331], ["Ga", 0.0, 0.8333, 0.4331], ["Ga", 1.0, 0.3333, 0.4331], ["N", 0.0, 0.5, 0.4194], ["N", 0.1667, 0.8333, 0.4194], ["N", 0.0, 0.0, 0.4194], ["N", 0.1667, 0.3333, 0.4194], ["N", 0.3333, 0.6667, 0.4194], ["N", 0.3333, 0.1667, 0.4194], ["N", 0.5, 0.5, 0.4194], ["N", 0.6667, 0.8333, 0.4194], ["N", 0.5, 0.0, 0.4194], ["N", 0.6667, 0.3333, 0.4194], ["N", 0.8333, 0.6667, 0.4194], ["N", 0.8333, 0.1667, 0.4194], ["Ga", 0.0, 0.5, 0.3776], ["Ga", 0.1667, 0.8333, 0.3776], ["Ga", 0.0, 0.0, 0.3776], ["Ga", 0.1667, 0.3333, 0.3776], ["Ga", 0.3333, 0.6667, 0.3776], ["Ga", 0.3333, 0.1667, 0.3776], ["Ga", 0.5, 0.5, 0.3776], ["Ga", 0.6667, 0.8333, 0.3776], ["Ga", 0.5, 0.0, 0.3776], ["Ga", 0.6667, 0.3333, 0.3776], ["Ga", 0.8333, 0.6667, 0.3776], ["Ga", 0.8333, 0.1667, 0.3776], ["N", 0.1667, 0.6667, 0.3639], ["N", 0.3333, 1.0, 0.3639], ["N", 0.1667, 0.1667, 0.3639], ["N", 0.3333, 0.5, 0.3639], ["N", 0.5, 0.8333, 0.3639], ["N", 0.5, 0.3333, 0.3639], ["N", 0.6667, 0.6667, 0.3639], ["N", 0.8333, 1.0, 0.3639], ["N", 0.6667, 0.1667, 0.3639], ["N", 0.8333, 0.5, 0.3639], ["N", 0.0, 0.8333, 0.3639], ["N", 1.0, 0.3333, 0.3639], ["H", 0.3333, 1.0, 0.3421], ["H", 0.1667, 0.1667, 0.3421], ["H", 0.3333, 0.5, 0.3421], ["H", 0.5, 0.8333, 0.3421], ["H", 0.6667, 0.6667, 0.3421], ["H", 0.6667, 0.1667, 0.3421], ["H", 0.8333, 0.5, 0.3421], ["H", 0.0, 0.8333, 0.3421], ["H", 1.0, 0.3333, 0.3421], ["Ga", 0.0025, 0.5037, 0.9994], ["Ga", 0.1701, 0.8371, 0.9992], ["Ga", 0.0004, 0.0013, 0.0075], ["Ga", 0.1665, 0.3369, 0.0005], ["Ga", 0.3375, 0.6717, 0.9991], ["Ga", 0.3367, 0.1712, 0.0006], ["Ga", 0.5039, 0.5026, 0.0009], ["Ga", 0.6648, 0.8341, 0.9993], ["Ga", 0.5046, 0.0031, 0.9978], ["Ga", 0.6681, 0.3325, 0.9975], ["Ga", 0.834, 0.6646, 0.0013], ["Ga", 0.8332, 0.1697, 0.9984], ["N", 0.1698, 0.6703, 0.0139], ["N", 0.3373, 0.0037, 0.0136], ["N", 0.1678, 0.1702, 0.0139], ["N", 0.3351, 0.5018, 0.0136], ["N", 0.5013, 0.8372, 0.0139], ["N", 0.5046, 0.3364, 0.0134], ["N", 0.6695, 0.6696, 0.0143], ["N", 0.8336, 0.0034, 0.0133], ["N", 0.6689, 0.1683, 0.0131], ["N", 0.8331, 0.4983, 0.0137], ["N", 0.001, 0.834, 0.014], ["N", 0.9996, 0.3336, 0.0136], ["Ga", 0.1674, 0.6669, 0.0551], ["Ga", 0.3347, 1.0, 0.0549], ["Ga", 0.1689, 0.1692, 0.0563], ["Ga", 0.3339, 0.5012, 0.0553], ["Ga", 0.4994, 0.8341, 0.0551], ["Ga", 0.5019, 0.3342, 0.0551], ["Ga", 0.6668, 0.6672, 0.0555], ["Ga", 0.8309, 0.0007, 0.0558], ["Ga", 0.6663, 0.1668, 0.0547], ["Ga", 0.8329, 0.4985, 0.0551], ["Ga", 0.0005, 0.8314, 0.0563], ["Ga", 0.9994, 0.3334, 0.0551], ["N", 0.0, 0.5, 0.0692], ["N", 0.1667, 0.8333, 0.0692], ["N", 0.0, 0.0, 0.0692], ["N", 0.1667, 0.3333, 0.0692], ["N", 0.3333, 0.6667, 0.0692], ["N", 0.3333, 0.1667, 0.0692], ["N", 0.5, 0.5, 0.0692], ["N", 0.6667, 0.8333, 0.0692], ["N", 0.5, 0.0, 0.0692], ["N", 0.6667, 0.3333, 0.0692], ["N", 0.8333, 0.6667, 0.0692], ["N", 0.8333, 0.1667, 0.0692], ["Ga", 0.0, 0.5, 0.111], ["Ga", 0.1667, 0.8333, 0.111], ["Ga", 0.0, 0.0, 0.111], ["Ga", 0.1667, 0.3333, 0.111], ["Ga", 0.3333, 0.6667, 0.111], ["Ga", 0.3333, 0.1667, 0.111], ["Ga", 0.5, 0.5, 0.111], ["Ga", 0.6667, 0.8333, 0.111], ["Ga", 0.5, 0.0, 0.111], ["Ga", 0.6667, 0.3333, 0.111], ["Ga", 0.8333, 0.6667, 0.111], ["Ga", 0.8333, 0.1667, 0.111], ["N", 0.1667, 0.6667, 0.1247], ["N", 0.3333, 1.0, 0.1247], ["N", 0.1667, 0.1667, 0.1247], ["N", 0.3333, 0.5, 0.1247], ["N", 0.5, 0.8333, 0.1247], ["N", 0.5, 0.3333, 0.1247], ["N", 0.6667, 0.6667, 0.1247], ["N", 0.8333, 1.0, 0.1247], ["N", 0.6667, 0.1667, 0.1247], ["N", 0.8333, 0.5, 0.1247], ["N", 0.0, 0.8333, 0.1247], ["N", 1.0, 0.3333, 0.1247], ["Ga", 0.1667, 0.6667, 0.1665], ["Ga", 0.3333, 1.0, 0.1665], ["Ga", 0.1667, 0.1667, 0.1665], ["Ga", 0.3333, 0.5, 0.1665], ["Ga", 0.5, 0.8333, 0.1665], ["Ga", 0.5, 0.3333, 0.1665], ["Ga", 0.6667, 0.6667, 0.1665], ["Ga", 0.8333, 1.0, 0.1665], ["Ga", 0.6667, 0.1667, 0.1665], ["Ga", 0.8333, 0.5, 0.1665], ["Ga", 0.0, 0.8333, 0.1665], ["Ga", 1.0, 0.3333, 0.1665], ["N", 0.0, 0.5, 0.1802], ["N", 0.1667, 0.8333, 0.1802], ["N", 0.0, 0.0, 0.1802], ["N", 0.1667, 0.3333, 0.1802], ["N", 0.3333, 0.6667, 0.1802], ["N", 0.3333, 0.1667, 0.1802], ["N", 0.5, 0.5, 0.1802], ["N", 0.6667, 0.8333, 0.1802], ["N", 0.5, 0.0, 0.1802], ["N", 0.6667, 0.3333, 0.1802], ["N", 0.8333, 0.6667, 0.1802], ["N", 0.8333, 0.1667, 0.1802], ["Ga", 0.0, 0.5, 0.222], ["Ga", 0.1667, 0.8333, 0.222], ["Ga", 0.0, 0.0, 0.222], ["Ga", 0.1667, 0.3333, 0.222], ["Ga", 0.3333, 0.6667, 0.222], ["Ga", 0.3333, 0.1667, 0.222], ["Ga", 0.5, 0.5, 0.222], ["Ga", 0.6667, 0.8333, 0.222], ["Ga", 0.5, 0.0, 0.222], ["Ga", 0.6667, 0.3333, 0.222], ["Ga", 0.8333, 0.6667, 0.222], ["Ga", 0.8333, 0.1667, 0.222], ["N", 0.1667, 0.6667, 0.2357], ["N", 0.3333, 1.0, 0.2357], ["N", 0.1667, 0.1667, 0.2357], ["N", 0.3333, 0.5, 0.2357], ["N", 0.5, 0.8333, 0.2357], ["N", 0.5, 0.3333, 0.2357], ["N", 0.6667, 0.6667, 0.2357], ["N", 0.8333, 1.0, 0.2357], ["N", 0.6667, 0.1667, 0.2357], ["N", 0.8333, 0.5, 0.2357], ["N", 0.0, 0.8333, 0.2357], ["N", 1.0, 0.3333, 0.2357], ["H", 0.3333, 1.0, 0.2575], ["H", 0.1667, 0.1667, 0.2575], ["H", 0.3333, 0.5, 0.2575], ["H", 0.5, 0.8333, 0.2575], ["H", 0.6667, 0.6667, 0.2575], ["H", 0.6667, 0.1667, 0.2575], ["H", 0.8333, 0.5, 0.2575], ["H", 0.0, 0.8333, 0.2575], ["H", 1.0, 0.3333, 0.2575], ["N", 0.8397, 0.8206, 0.6944], ["O", 0.639, 0.1748, 0.7546], ["O", 0.4806, 0.9256, 0.8555], ["N", 0.2823, 0.839, 0.8005], ["O", 0.1671, 0.3498, 0.9604], ["O", 0.3381, 0.5636, 0.8539], ["Hf", 0.6823, 0.6822, 0.6661], ["O", 0.5174, 0.6623, 0.9133], ["O", 0.7452, 0.9392, 0.8146], ["O", 0.1986, 0.978, 0.9067], ["Hf", 0.874, 0.0257, 0.9019], ["N", 0.683, 0.0107, 0.9056], ["Hf", 0.968, 0.103, 0.8203], ["O", 0.4885, 0.877, 0.7582], ["O", 0.0016, 0.6604, 0.9135], ["Hf", 0.3019, 0.6982, 0.7757], ["Hf", 0.6763, 0.0046, 0.6597], ["O", 0.823, 0.1661, 0.6353], ["Hf", 0.3401, 0.4998, 0.9401], ["Hf", 0.3277, 0.9634, 0.8789], ["Hf", 0.1754, 0.6797, 0.9391], ["O", 0.8929, 0.1197, 0.6831], ["O", 0.4829, 0.1229, 0.9051], ["O", 0.3813, 0.3915, 0.7975], ["Mg", 0.8289, 0.1844, 0.7637], ["N", 0.6635, 0.5025, 0.6899], ["O", 0.1454, 0.3239, 0.6384], ["N", 0.3208, 0.0771, 0.7511], ["O", 0.6789, 0.6729, 0.8011], ["Hf", 0.4704, 0.7634, 0.7194], ["O", 0.023, 0.2315, 0.9029], ["Mg", 0.8257, 0.4997, 0.9378], ["N", 0.4977, 0.5001, 0.6412], ["N", 0.1868, 0.7542, 0.8591], ["O", 0.4438, 0.1789, 0.803], ["N", 0.916, 0.6938, 0.8513], ["Hf", 0.6951, 0.6933, 0.9396], ["O", 0.6003, 0.4238, 0.748], ["Hf", 0.5232, 0.852, 0.9335], ["Hf", 0.8665, 0.9945, 0.7148], ["N", 0.1711, 0.8467, 0.9591], ["O", 0.817, 0.6594, 0.64], ["N", 0.5128, 0.0137, 0.9568], ["Hf", 0.8416, 0.5109, 0.668], ["O", 0.6788, 0.8413, 0.6399], ["Hf", 0.3079, 0.4793, 0.6622], ["O", 0.9889, 0.6115, 0.8011], ["N", 0.3427, 0.6732, 0.9582], ["N", 0.0187, 0.3119, 0.7427], ["Hf", 0.0094, 0.4435, 0.8118], ["Hf", 0.5265, 0.5149, 0.8854], ["O", 0.1412, 0.2398, 0.8473], ["Hf", 0.4422, 0.0385, 0.775], ["Mg", 0.0285, 0.8387, 0.9281], ["Hf", 0.1683, 0.3289, 0.7695], ["O", 0.7902, 0.9847, 0.7551], ["O", 0.8399, 0.3499, 0.9125], ["Hf", 0.9933, 0.3447, 0.9371], ["N", 0.9156, 0.2387, 0.8039], ["Hf", 0.5049, 0.3327, 0.6612], ["O", 0.4927, 0.219, 0.7], ["N", 0.0093, 0.51, 0.9597], ["Hf", 0.0222, 0.821, 0.7064], ["Hf", 0.2845, 0.1496, 0.714], ["O", 0.8699, 0.8609, 0.9207], ["Hf", 0.3013, 0.2132, 0.826], ["Hf", 0.1016, 0.8132, 0.8241], ["Hf", 0.6403, 0.8187, 0.779], ["Mg", 0.0957, 0.9871, 0.7661], ["Hf", 0.4835, 0.5593, 0.8213], ["N", 0.0136, 0.6464, 0.6913], ["O", 0.677, 0.5331, 0.9099], ["O", 0.9785, 0.8913, 0.8089], ["Mg", 0.6761, 0.9723, 0.8564], ["O", 0.3523, 0.3444, 0.6884], ["O", 0.5067, 0.5183, 0.9612], ["N", 0.1902, 0.5024, 0.7931], ["N", 0.5421, 0.6695, 0.7447], ["Mg", 0.3231, 0.9857, 0.6561], ["O", 0.2127, 0.9744, 0.6908], ["Hf", 0.0379, 0.4831, 0.7206], ["O", 0.8405, 0.1813, 0.9582], ["O", 0.3234, 0.3382, 0.7419], ["Mg", 0.883, 0.6191, 0.7679], ["O", 0.867, 0.4673, 0.745], ["O", 0.0006, 0.7945, 0.7487], ["O", 0.978, 0.4823, 0.6389], ["O", 0.0347, 0.4499, 0.8551], ["O", 0.3077, 0.6353, 0.6391], ["O", 0.2435, 0.0204, 0.8444], ["O", 0.3534, 0.1654, 0.6392], ["O", 0.6194, 0.6682, 0.8562], ["Mg", 0.4358, 0.2938, 0.7703], ["O", 0.6734, 0.3559, 0.6391], ["Hf", 0.6869, 0.3266, 0.7242], ["O", 0.3372, 0.8347, 0.912], ["Hf", 0.6628, 0.1768, 0.9283], ["N", 0.8708, 0.9781, 0.8611], ["O", 0.8285, 0.6569, 0.9617], ["O", 0.4818, 0.6314, 0.6894], ["O", 0.1672, 0.5092, 0.9122], ["N", 0.4597, 0.7205, 0.8049], ["Hf", 0.5054, 0.4934, 0.7213], ["Hf", 0.1709, 0.3889, 0.8761], ["Hf", 0.3359, 0.0274, 0.941], ["O", 0.4501, 0.3844, 0.8504], ["O", 0.0674, 0.0488, 0.7253], ["O", 0.2553, 0.66, 0.7328], ["O", 0.3273, 0.1721, 0.962], ["N", 0.6581, 0.8319, 0.96], ["N", 0.508, 0.9958, 0.6438], ["Hf", 0.3504, 0.7469, 0.8386], ["O", 0.6768, 0.3248, 0.9582], ["N", 0.1437, 0.467, 0.6852], ["Mg", 0.151, 0.6487, 0.6586], ["O", 0.1762, 0.8171, 0.6387], ["Hf", 0.8108, 0.7903, 0.8374], ["Hf", 0.9987, 0.6034, 0.8739], ["Hf", 0.9723, 0.3087, 0.6646], ["N", 0.8382, 0.3485, 0.6922], ["N", 0.1382, 0.1547, 0.7932], ["O", 0.329, 0.398, 0.9019], ["O", 0.6351, 0.9283, 0.7006]]}, "definitions": "The barrier for holes is the channel's valence edge less the insulator's, and that for electrons is the insulator's conduction edge less the channel's. By our own rule, the glass's valence edge passes over one filled level for every 20 anions, which in oxides usually puts it 0.2 to 0.7 eV under the highest, and with nitrogen can put it further. Its conduction edge passes over up to as many empty levels that are spread over fewer than ten atoms.", "run_times": ["r²SCAN and HSE06 on the channel's crystal (4 atoms): 11 s on 16 vCPUs (Intel Xeon).", "melt, quench and vibrations of the glass with PET-MAD, 6 runs (103 atoms): 2,665 to 5,043 s each on 4 vCPUs (AMD EPYC).", "r²SCAN relaxation of the glass in the DFT code, 6 runs (103 atoms): 160 to 564 s each on 16 vCPUs (AMD EPYC, Intel Xeon).", "levels of the glass in the DFT code, once with HSE06 and twice with dielectric-dependent PBE0, 6 runs (103 atoms): 505 to 885 s each on 16 vCPUs (AMD EPYC, Intel Xeon).", "melt and quench of the insulator on the channel with PET-MAD, 10 runs (291 atoms): 1,194 to 2,089 s each on 16 vCPUs (AMD EPYC).", "r²SCAN relaxation of the stack in the DFT code, 10 runs (381 atoms): 440 to 851 s each on 16 vCPUs (AMD EPYC, Intel Xeon)."]}